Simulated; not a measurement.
{"formula": "TiMo2Sn", "space_group": "Ama2", "property": "electric field gradients and quadrupole couplings", "method": {"name": "r²SCAN", "program": "dft", "known_error": "In our tests on 74 crystals, 83 quadrupole couplings of various elements lay typically 10% from the measured ones, and within 25% four times in five, though small ones can be far off."}, "notes": ["The gradients are for atoms at rest. Vzz is the tensor's principal value of largest size. A coupling is the size of eQVzz/h, for the isotope's tabulated quadrupole moment Q (Stone, IAEA, INDC(NDS)-0833, 2021). A site's number counts its element's sites in the structure's order.", "Spin–orbit coupling is left out, which can move the gradients at and beside Sn. In our tests it moved some heavy elements' by next to nothing, and Bi's in Bi₂Se₃ by over half."], "caution": "Some of these results are doubtful; see the notes after them.", "structure": {"cell": {"a": 5.145, "b": 7.184, "c": 7.228}, "sites": [["Ti", "4b", 0.25, 0.1293, 0], ["Mo", "4a", 0, 0, 0.3865], ["Mo", "4b", 0.25, 0.3754, 0.2518], ["Sn", "4b", 0.25, 0.2578, 0.6294]], "relaxed_in": "r²SCAN", "starting_structure": "a guess, made by putting other elements into another crystal's structure, and relaxing or resizing it with learned potentials"}, "values": {"sites": {"Ti": {"Vzz_1e21_V_per_m2": -1.66, "asymmetry": 0.03, "Vzz_axis": "at 22° to its shortest bond (to Mo)", "isotope": "49Ti", "quadrupole_coupling_size_MHz": 9.93, "highest_NQR_line_MHz": 2.13}, "Mo1": {"Vzz_1e21_V_per_m2": 3.41, "asymmetry": 0.44, "isotope": "95Mo", "quadrupole_coupling_size_MHz": 1.82, "highest_NQR_line_MHz": 0.526}, "Mo2": {"Vzz_1e21_V_per_m2": 7.09, "asymmetry": 0.07, "isotope": "95Mo", "quadrupole_coupling_size_MHz": 3.77, "highest_NQR_line_MHz": 1.13}, "Sn": {"Vzz_1e21_V_per_m2": 1.48, "asymmetry": 0.99}}}, "ground_state": {"method": "r²SCAN", "program": "dft", "energy_above_hull_meV_per_atom": 7, "magnetic_order": "none"}, "notes_on_the_results": {"notes": ["Among the atoms of Ti, Vzz lies along 2 different directions.", "At Mo1, Mo2 and Sn, a coarser mesh of k-points may change the gradient by up to a quarter, or by 0.04 × 10²¹ V/m² where it is small.", "Where the asymmetry is near 1, Vzz's sign and axis say little."]}, "run_times": {"this_property": ["r²SCAN single point with electric field gradients, 2 runs (8 atoms): 22 s (1,400 k-points) and 34 s (2,816 k-points) on 16 vCPUs (AMD EPYC)."]}}